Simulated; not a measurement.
{"formula": "Zn2SbBr", "space_group": "I-42d", "property": "electric field gradients and quadrupole couplings", "method": {"name": "r²SCAN+rVV10", "program": "dft", "known_error": "In our tests on 74 crystals, 83 quadrupole couplings of various elements lay typically 10% from the measured ones, and within 25% four times in five, though small ones can be far off."}, "notes": ["The gradients are for atoms at rest. Vzz is the tensor's principal value of largest size. A coupling is the size of eQVzz/h, for the isotope's tabulated quadrupole moment Q (Stone, IAEA, INDC(NDS)-0833, 2021).", "Spin–orbit coupling is left out, which can move the gradients at and beside Sb. In our tests it moved some heavy elements' by next to nothing, and Bi's in Bi₂Se₃ by over half.", "The remaining notes are on the crystal's structure and ground state.", "The gap in r²SCAN+rVV10 is typically 20 to 30% too narrow, by our tests."], "values": {"sites": {"Zn": {"Vzz_1e21_V_per_m2": -11.6, "asymmetry": 0.25, "isotope": "67Zn", "quadrupole_coupling_size_MHz": 34.3, "highest_NQR_line_MHz": 10.2}, "Sb": {"Vzz_1e21_V_per_m2": -1.01, "asymmetry": 0.0, "isotope": "121Sb", "quadrupole_coupling_size_MHz": 13.3, "highest_NQR_line_MHz": 3.98}, "Br": {"Vzz_1e21_V_per_m2": 2.99, "asymmetry": 0.0, "Vzz_axis": "along c", "isotope": "79Br", "quadrupole_coupling_size_MHz": 22.3, "highest_NQR_line_MHz": 11.2}}}, "structure": {"cell": {"a": 5.954, "c": 12.539}, "sites": [["Zn", "8d", 0.2245, 0.25, 0.125], ["Sb", "4a", 0, 0, 0], ["Br", "4b", 0, 0, 0.5]], "relaxed_in": "r²SCAN+rVV10", "starting_structure": "a calculated one from the Alexandria database"}, "ground_state": {"method": "r²SCAN+rVV10", "program": "dft", "energy_above_hull_meV_per_atom": 77, "magnetic_order": "none"}, "notes_on_the_results": {"notes": ["By Löwdin's projections, Br's p orbital along the axis of Vzz holds 1.87 electrons, and the two across it 1.88 each on average. These counts move charge from anions to cations, so they compare only between sites with like neighbours, and to about 0.03 electron. In our tests an imbalance of under 0.2 electron followed the gradient poorly."]}, "run_times": {"this_property": ["r²SCAN+rVV10 single point with electric field gradients (8 atoms, 200 k-points): 36 s on 4 vCPUs (Intel Xeon).", "r²SCAN+rVV10 single point (8 atoms, 200 k-points): 32 s on 4 vCPUs (Intel Xeon).", "Together these used 4.5 vCPU-minutes."]}}